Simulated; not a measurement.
{"formula": "Nb12WAl3", "space_group": "Pmmm", "property": "orbital make-up of the electronic states", "method": {"name": "r²SCAN, with Löwdin's projections of the states", "program": "our DFT code", "known_error": "In our tests on 61 crystals, our DFT code and VASP agreed within 0.05 eV on a centre and 1 point on a share nine times in ten, but another choice of orbitals often changes a share by 10 to 60% of itself, and typically moves a centre by 0.1 eV, or by 0.3 for an early metal's d and 0.7 for a metal's p."}, "notes": ["Our DFT code projects the states on free atoms' orbitals, made orthogonal by Löwdin's method, and our own script averages over energy, so counts and shares are approximate.", "A shell's centre is the mean energy of the middle 80% of its filled states, over all its element's atoms, and its marks are the means around their 10% and 90% points. Its count includes its share of the bonds, so a formally empty shell has one too.", "Energies are from the Fermi level, and states are counted down to −17 eV. A shell may have gaps between its marks, so its centre is a mean and needn't be a level. Weight in a distant band can pull a mark far out, and the centre too.", "Densities of states are of both spins, and are converged to about 5%, except beside narrow peaks and in dips. Those at the Fermi level are averaged over about 0.1 eV, so beside a steep edge they take in its tail.", "The rest of the states lies in shells that aren't named, such as most elements' outer s, or in no orbital, as between the atoms. Most metals' empty p shells aren't projected on, so their neighbours' counts and shares take in part of that weight.", "These states are calculated without spin–orbit coupling, which would split W 5d."], "values": {"filled_shells": {"Nb 4d": {"electrons_per_atom": 4.3, "centre_eV": -1.85, "lower_mark_eV": -3.8, "upper_mark_eV": -0.4}, "W 5d": {"electrons_per_atom": 4.9, "centre_eV": -2.01, "lower_mark_eV": -3.5, "upper_mark_eV": -0.5}, "Al 3p": {"electrons_per_atom": 2.3, "centre_eV": -2.42, "lower_mark_eV": -4.1, "upper_mark_eV": -0.7}}, "states_at_the_fermi_level_per_eV_per_atom": 0.95, "mean_states_per_eV_per_atom_in_ranges_from_the_fermi_level": {"−1.5 to 0 eV": 1.1, "−0.3 to 0 eV": 1.07, "0 to 0.3 eV": 0.9, "0 to 1.5 eV": 0.64}, "shares_at_the_fermi_level_percent": {"Nb 4d": 81, "Al 3p": 5, "W 5d": 3, "the rest": 10}, "states_at_the_fermi_level_per_eV_per_atom_of_its_element": {"Nb 4d": 1.04, "W 5d": 0.5, "Al 3p": 0.28}}, "structure": {"cell": {"a": 5.182, "b": 5.228, "c": 10.324}, "sites": [["Nb", "2i", 0.2547, 0, 0], ["Nb", "2j", 0.2575, 0, 0.5], ["Nb", "2r", 0, 0.5, 0.123], ["Nb", "2r", 0, 0.5, 0.3745], ["Nb", "4v", 0.5, 0.2547, 0.2492], ["W", "1f", 0.5, 0.5, 0], ["Al", "1h", 0.5, 0.5, 0.5], ["Al", "2q", 0, 0, 0.251]], "relaxed_in": "r²SCAN", "starting_structure": "a calculated one from the Alexandria database"}, "ground_state": {"method": "r²SCAN", "program": "our DFT code", "energy_above_hull_meV_per_atom": 12, "magnetic_order": "none"}, "notes_on_the_results": {"notes": ["Within 1.5 eV of the Fermi level the density of states, per eV and atom and averaged over about 0.1 eV, is highest (1.25) at −1.05 eV. Within 1.5 eV of the Fermi level it is lowest (0.44) at +0.75 eV."]}, "run_times": {"this_property": ["Our DFT code, r²SCAN single point with density of states (16 atoms, 196 k-points, 1,183-point k-mesh for the density of states): 44 s on 16 vCPUs (AMD EPYC)."]}}